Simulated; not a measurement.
{"formula": "Ag2Pb2US6", "space_group": "C2/m", "property": "band gap", "method": {"name": "HSE06, without phonons or spin–orbit coupling, but for the values that name the coupling", "program": "dft", "known_error": "In our three tests on gaps that end in an empty f level, HSE06 without spin–orbit coupling lay 0 to 1.1 eV above the measured optical gap."}, "notes": ["HSE06's band edges were sought on its k-mesh, at points where the ground state's bands lie at or near their edges, and where its own levels pointed to a narrower gap. So a place that symmetry doesn't fix is usually taken from those bands, and is only rough.", "The change that spin–orbit coupling makes to the gap is from HSE06 made self-consistent with it.", "Coordinates of k are in the reciprocal axes of the conventional cell."], "values": {"band_gap_eV": 1.69, "gap_type": "indirect", "valence_top_at": "near k = (0.56, 0.04, −0.58)", "conduction_bottom_at": "zone-boundary point k = (0, 1, 0.5)", "least_direct_gap_eV": 1.74, "least_direct_gap_at": "near k = (0.56, 0.04, −0.58)", "band_gap_with_spin_orbit_eV": 1.44, "gap_type_with_spin_orbit": "indirect, but nearly direct", "least_direct_gap_with_spin_orbit_eV": 1.47}, "structure": {"cell": {"a": 7.272, "b": 12.449, "c": 6.294, "beta": 103.79}, "sites": [["Ag", "4g", 0, 0.1227, 0], ["Pb", "4h", 0, 0.3276, 0.5], ["U", "2c", 0, 0, 0.5], ["S", "4i", 0.2492, 0, 0.2747], ["S", "8j", 0.2005, 0.1508, 0.736]], "relaxed_in": "r²SCAN+rVV10", "starting_structure": "a calculated one from the Alexandria database"}, "ground_state": {"method": "r²SCAN+rVV10", "program": "dft", "energy_above_hull_meV_per_atom": 37, "band_gap_eV": 0.67, "band_gap_with_spin_orbit_eV": 0.5, "magnetic_order": "none"}, "notes_on_the_results": {"notes": ["The coupling changes the ground state's gap by at most a third, and on average narrows its direct gaps by under a third of the least one, so the bands are taken not to be inverted by it."]}, "run_times": {"this_property": ["HSE06 single point with band energies, 3 runs (11 atoms): from 81 s (36 k-points, bands at 6 k-points) to 4.8 min (75 k-points, bands at 8 k-points) on 16 vCPUs, summing to 7.5 min.", "HSE06+SOC single point with band energies (11 atoms, 36 k-points, bands at 4 k-points): 8.6 min on 32 vCPUs (Intel Xeon).", "Together these used 6.6 vCPU-hours."]}}